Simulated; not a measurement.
{"material": "amorphous SiO₂/largely crystalline HfO₂ with an oxide layer of 50% Pr and 50% W", "family": "dipole layers between amorphous silica and largely crystalline hafnia", "design": {"dopant": "Pr", "codopant": "W", "share": 50}, "added_cations_1e14_per_cm2": {"Pr": 3.63, "W": 3.63}, "method": "Learned potentials made this structure. NEP89 quenched the two films, and PET-MAD relaxed them, and then, with every mass set to 25 u, melted the middle of the stack at 5000 K, held it at 3200 K for 4.5 ps, cooled it to 1400 K in 9 ps and then to 100 K, and relaxed it. r²SCAN in our DFT code at 500 eV (PAW, Γ point, dipole correction) then relaxed it for up to 12 steps, towards 0.12 eV/Å. Atoms tagged 0 stayed where the potentials put them, and those tagged 2 moved as one body. The undoped stacks' and crystalline oxides' values were calculated beforehand in our DFT code, with the same PAW files. A threshold shift is the vacuum step of a blank, which is the same stack with a layer of HfO₂, less this stack's. The learned potential is poor for open 4f shells, so it melted La in place of Pr, and only the DFT relaxation tells the two apart. There Pr is trivalent, with its 4f electrons held in the core, so their levels are left out of the gap.", "check_against_measurements": "This method missed its check: for six elements, differences between mean shifts were 0.32 V off, where 0.25 was allowed and predicting no change gives 0.44. That supports a large change's direction, and not its size. The other quantities are unchecked. No measured shift was compared for Pr. No measured shift was compared for W.", "limits": "There is no silicon channel, gate metal or fixed charge, and the layer was put at the interface by hand. The potentials have no explicit long-range electrostatics. PET-MAD's energies favour large dipoles more than r²SCAN's do, so it probably exaggerates differences between layers. The slab's free faces can set its gap. The melt's height is fixed by an assumed volume for each oxide, which the added thickness mostly repeats.", "note": "This is one small glass. Its step scatters from glass to glass by 0.6 to 1.2 V, depending on the layer, so only the mean of many is a prediction. A state's shares are as our DFT code divides it among the atoms, and another division would give other shares.", "caution": "Some of these results are doubtful; see the notes after them.", "zero_of_the_shifts": "The blank only adds HfO₂ to HfO₂, which should shift nothing, yet its vacuum step lies 0.26 ± 0.05 V from that of the stack with no layer, for an unknown cause. So the zero of these shifts is unsure by about that much, and those from the blank were mostly more negative than the measured ones.", "threshold_shift_of_all_cells_V": {"mean": -0.408, "standard_error": 0.081, "cells": 127, "mean_from_the_stack_with_no_layer": -0.145}, "r2SCAN": {"vacuum_step_hafnia_less_silica_eV": -1.257, "slab_gap_eV": 3.605, "highest_filled_state_shares": {"Si": 0.0, "O": 0.95, "Hf": 0.04, "W": 0.0, "Pr": 0.0}, "lowest_empty_state_shares": {"Si": 0.01, "O": 0.42, "Hf": 0.02, "W": 0.54, "Pr": 0.01}, "threshold_shift_V": -0.885, "largest_force_left_eV_per_angstrom": 0.096, "dopants": {"Pr": {"effective_coordination_number": 5.05, "oxygen_bond_angstrom": 2.389, "share_of_its_oxygens_on_Si": 0.28, "share_of_its_oxygens_on_Hf": 0.33}, "W": {"effective_coordination_number": 4.19, "oxygen_bond_angstrom": 1.81, "share_of_its_oxygens_on_Si": 0.18, "share_of_its_oxygens_on_Hf": 0.35}}, "Si_O_Si_bridges": 44, "oxygens_on_one_Si": 8, "O_O_bonds": 0}, "structure_from_the_learned_potentials": {"cell_angstrom": [10.5, 10.5, 30.0], "elements": "Si Si O O O Si O Si Si O O Si O O Si O O O O O O Si O O Si Si Si Si O O O Si O O O O Si O Si O O O O O Si O O O Si O O Si O Si O O Si O O O Si O Si O O O O O Si O Si O Hf O Hf O O O O O O O O O Hf Hf Hf Hf O O O O O O O Hf Hf Hf O O O O O Hf Hf O O O O Hf O Hf O O O Hf O Hf Hf O Hf O O Hf O O O O Hf Hf Hf O Hf O O O O O Hf O Hf O O O W O O W Pr O W O O O O O O Pr Pr O O O W O Pr O O O O O", "tags": "11010011101110000100101101000010011000100000001101111100010111110011101111111111112121212122211211222122222122221212212212121221212111212111122211111111111111111111111111", "positions_angstrom": [[1.891, 2.073, 12.766], [5.823, 7.582, 9.622], [6.332, 1.3, 5.231], [2.922, 5.191, 10.296], [5.314, 8.679, 8.438], [4.929, 1.329, 6.085], [3.709, 2.616, 10.152], [7.151, 4.072, 10.34], [0.453, 7.827, 11.15], [9.841, 3.925, 6.958], [5.587, 4.468, 10.173], [7.367, 10.168, 13.058], [10.221, 0.933, 16.566], [1.359, 10.039, 5.478], [8.41, 9.022, 7.425], [3.289, 8.158, 5.658], [5.456, 6.79, 6.454], [7.847, 5.19, 11.238], [3.045, 9.826, 7.67], [9.927, 9.384, 6.996], [4.354, 7.245, 10.218], [8.284, 3.799, 7.42], [1.614, 7.375, 10.107], [0.376, 7.791, 18.764], [10.483, 0.13, 6.123], [8.032, 6.746, 11.615], [7.74, 1.018, 6.005], [6.879, 6.454, 7.149], [4.402, 2.863, 6.165], [0.426, 1.409, 6.993], [1.77, 0.845, 9.835], [3.821, 6.833, 6.437], [3.861, 0.31, 5.394], [7.054, 2.759, 11.291], [7.669, 3.6, 13.772], [8.003, 7.577, 6.82], [0.567, 2.962, 7.384], [3.082, 6.84, 7.915], [0.467, 1.777, 10.111], [7.867, 2.301, 6.992], [8.279, 9.181, 9.017], [9.19, 0.723, 5.252], [6.716, 6.516, 8.768], [3.444, 5.372, 5.81], [4.472, 10.071, 8.444], [1.948, 3.514, 6.81], [5.132, 3.006, 13.354], [4.249, 0.019, 9.981], [2.856, 9.693, 6.04], [7.962, 6.79, 13.22], [2.53, 3.471, 13.244], [2.965, 6.673, 9.565], [6.812, 7.652, 10.936], [6.68, 2.71, 12.895], [8.104, 3.951, 9.011], [0.556, 2.949, 9.002], [3.469, 4.04, 6.76], [10.493, 9.29, 10.645], [7.447, 10.14, 6.787], [2.115, 2.239, 16.464], [4.059, 4.136, 9.814], [3.007, 1.084, 12.116], [3.97, 4.08, 13.839], [0.684, 2.325, 11.666], [3.98, 4.497, 8.265], [5.157, 0.792, 7.618], [0.991, 7.796, 12.674], [9.552, 0.987, 9.906], [3.21, 1.124, 10.514], [7.414, 4.981, 6.724], [9.072, 9.968, 10.284], [8.199, 9.999, 11.659], [7.757, 4.226, 20.552], [2.959, 6.633, 18.917], [7.603, 0.797, 20.6], [4.108, 4.119, 19.92], [5.652, 8.05, 21.16], [2.039, 5.355, 21.18], [2.473, 10.121, 16.657], [2.423, 8.096, 21.078], [6.19, 9.149, 13.242], [5.897, 4.619, 17.51], [2.38, 9.57, 24.761], [5.583, 0.392, 20.646], [2.378, 2.886, 23.235], [0.727, 6.804, 20.489], [5.878, 8.135, 23.241], [9.396, 2.733, 17.732], [4.129, 6.732, 22.755], [6.289, 2.775, 20.995], [9.38, 9.567, 24.765], [7.628, 9.254, 22.948], [2.378, 1.51, 24.708], [6.348, 5.649, 20.547], [0.949, 6.06, 14.72], [4.131, 0.221, 24.332], [4.2, 9.432, 20.596], [4.271, 2.157, 20.342], [2.379, 6.761, 24.71], [0.629, 9.254, 22.945], [0.632, 6.733, 22.754], [9.502, 7.983, 20.99], [0.628, 4.004, 22.942], [5.879, 2.887, 23.235], [7.63, 0.22, 24.334], [2.376, 4.319, 24.762], [7.627, 6.734, 22.754], [3.294, 8.132, 14.126], [4.128, 1.483, 22.751], [7.629, 5.47, 24.334], [0.631, 1.482, 22.749], [9.379, 2.886, 23.235], [7.606, 9.327, 19.926], [5.88, 4.315, 24.764], [0.716, 5.132, 18.994], [4.128, 5.47, 24.336], [7.63, 1.482, 22.75], [2.256, 8.526, 18.095], [0.63, 5.47, 24.333], [9.379, 6.757, 24.708], [0.97, 0.966, 20.507], [4.129, 4.004, 22.947], [2.141, 2.712, 21.097], [9.379, 8.136, 23.239], [8.04, 5.789, 15.971], [4.132, 9.257, 22.944], [9.379, 1.506, 24.704], [8.714, 9.395, 17.269], [2.38, 8.137, 23.238], [7.488, 7.387, 20.618], [0.63, 0.221, 24.331], [8.247, 1.207, 18.777], [3.87, 5.891, 20.532], [2.912, 0.451, 20.607], [5.878, 9.564, 24.769], [10.255, 3.932, 16.369], [9.38, 4.317, 24.762], [9.638, 0.13, 20.798], [9.56, 9.32, 19.184], [6.288, 10.458, 16.289], [0.548, 3.953, 20.542], [5.88, 1.504, 24.702], [7.63, 4.004, 22.945], [5.876, 6.756, 24.71], [1.372, 0.784, 15.869], [4.344, 5.516, 13.277], [9.555, 6.997, 11.07], [6.913, 6.053, 17.296], [9.362, 4.914, 14.284], [9.479, 5.403, 20.894], [8.003, 0.154, 16.187], [0.749, 9.281, 14.977], [8.358, 10.099, 14.466], [0.417, 2.406, 19.129], [6.828, 1.156, 13.245], [7.925, 2.003, 16.304], [3.875, 4.043, 15.47], [1.837, 5.029, 16.926], [5.611, 7.207, 14.084], [7.785, 6.922, 18.665], [1.311, 1.256, 14.053], [5.812, 7.206, 16.56], [1.62, 7.797, 14.509], [9.278, 2.831, 21.151], [5.31, 2.464, 16.6], [4.478, 1.857, 18.458], [4.027, 9.052, 18.741], [8.229, 4.033, 18.652], [2.112, 7.434, 16.41], [0.95, 10.156, 18.954]]}, "structure_after_r2SCAN": {"cell_angstrom": [10.5, 10.5, 30.0], "elements": "Si Si O O O Si O Si Si O O Si O O Si O O O O O O Si O O Si Si Si Si O O O Si O O O O Si O Si O O O O O Si O O O Si O O Si O Si O O Si O O O Si O Si O O O O O Si O Si O Hf O Hf O O O O O O O O O Hf Hf Hf Hf O O O O O O O Hf Hf Hf O O O O O Hf Hf O O O O Hf O Hf O O O Hf O Hf Hf O Hf O O Hf O O O O Hf Hf Hf O Hf O O O O O Hf O Hf O O O W O O W Pr O W O O O O O O Pr Pr O O O W O Pr O O O O O", "tags": "11010011101110000100101101000010011000100000001101111100010111110011101111111111112121212122211211222122222122221212212212121221212111212111122211111111111111111111111111", "positions_angstrom": [[1.843, 2.05, 12.684], [5.786, 7.57, 9.608], [6.332, 1.3, 5.231], [2.887, 5.192, 10.28], [5.314, 8.679, 8.438], [4.929, 1.329, 6.085], [3.706, 2.62, 10.131], [7.129, 4.074, 10.32], [0.392, 7.825, 10.994], [9.841, 3.925, 6.958], [5.57, 4.503, 10.176], [7.327, 10.182, 13.018], [10.165, 0.788, 16.352], [1.359, 10.039, 5.478], [8.41, 9.022, 7.425], [3.289, 8.158, 5.658], [5.456, 6.79, 6.454], [7.85, 5.177, 11.227], [3.045, 9.826, 7.67], [9.927, 9.384, 6.996], [4.314, 7.247, 10.199], [8.284, 3.799, 7.42], [1.542, 7.369, 9.956], [0.388, 7.548, 18.36], [10.483, 0.13, 6.123], [8.01, 6.759, 11.536], [7.74, 1.018, 6.005], [6.879, 6.454, 7.149], [4.402, 2.863, 6.165], [0.426, 1.409, 6.993], [1.771, 0.839, 9.778], [3.821, 6.833, 6.437], [3.861, 0.31, 5.394], [7.015, 2.736, 11.225], [7.487, 3.665, 13.699], [8.003, 7.577, 6.82], [0.567, 2.962, 7.384], [3.082, 6.84, 7.915], [0.448, 1.743, 10.06], [7.867, 2.301, 6.992], [8.279, 9.181, 9.017], [9.19, 0.723, 5.252], [6.716, 6.516, 8.768], [3.444, 5.372, 5.81], [4.472, 10.071, 8.444], [1.948, 3.514, 6.81], [5.016, 2.935, 13.241], [4.256, 0.024, 9.973], [2.856, 9.693, 6.04], [7.981, 6.82, 13.137], [2.447, 3.484, 13.084], [2.931, 6.667, 9.543], [6.76, 7.645, 10.922], [6.594, 2.701, 12.815], [8.104, 3.951, 9.011], [0.556, 2.949, 9.002], [3.469, 4.04, 6.76], [10.472, 9.327, 10.603], [7.447, 10.14, 6.787], [2.045, 2.152, 16.347], [4.043, 4.149, 9.817], [2.976, 1.068, 12.067], [3.896, 4.082, 13.656], [0.617, 2.279, 11.612], [3.98, 4.497, 8.265], [5.157, 0.792, 7.618], [0.942, 7.714, 12.491], [9.522, 0.997, 9.825], [3.202, 1.126, 10.477], [7.414, 4.981, 6.724], [9.043, 9.996, 10.26], [8.158, 10.047, 11.608], [7.715, 4.043, 20.169], [2.883, 6.371, 18.503], [7.593, 0.613, 20.135], [4.075, 3.925, 19.537], [5.609, 7.83, 20.772], [2.003, 5.121, 20.778], [2.529, 10.023, 16.42], [2.382, 7.869, 20.656], [6.13, 9.179, 13.136], [5.966, 4.443, 17.102], [2.334, 9.315, 24.344], [5.578, 0.201, 20.233], [2.332, 2.63, 22.818], [0.687, 6.554, 20.08], [5.832, 7.879, 22.824], [9.421, 2.675, 17.294], [4.082, 6.476, 22.338], [6.262, 2.579, 20.571], [9.334, 9.311, 24.348], [7.582, 8.998, 22.531], [2.332, 1.254, 24.29], [6.324, 5.485, 20.029], [0.945, 6.002, 14.48], [4.085, -0.035, 23.915], [4.204, 9.252, 20.226], [4.254, 1.957, 19.869], [2.333, 6.505, 24.293], [0.583, 8.998, 22.528], [0.586, 6.477, 22.337], [9.481, 7.754, 20.605], [0.582, 3.748, 22.525], [5.833, 2.631, 22.818], [7.584, -0.036, 23.916], [2.33, 4.063, 24.344], [7.581, 6.478, 22.337], [3.301, 8.11, 13.811], [4.082, 1.227, 22.334], [7.583, 5.214, 23.917], [0.585, 1.226, 22.332], [9.333, 2.63, 22.818], [7.573, 9.139, 19.557], [5.834, 4.059, 24.347], [0.633, 4.886, 18.614], [4.082, 5.214, 23.919], [7.584, 1.226, 22.333], [2.281, 8.363, 17.779], [0.584, 5.214, 23.916], [9.333, 6.501, 24.291], [0.932, 0.739, 20.088], [4.083, 3.749, 22.53], [2.099, 2.475, 20.691], [9.333, 7.88, 22.822], [8.192, 5.666, 15.756], [4.086, 9.001, 22.527], [9.333, 1.25, 24.286], [8.668, 9.156, 16.956], [2.334, 7.881, 22.821], [7.456, 7.219, 20.237], [0.584, -0.035, 23.914], [8.181, 0.932, 18.229], [3.824, 5.694, 20.12], [2.898, 0.247, 20.101], [5.832, 9.308, 24.352], [10.271, 3.809, 15.931], [9.334, 4.061, 24.345], [9.593, -0.074, 20.351], [9.541, 9.039, 18.787], [6.237, 10.436, 16.14], [0.502, 3.718, 20.154], [5.834, 1.249, 24.285], [7.584, 3.749, 22.528], [5.83, 6.5, 24.293], [1.359, 0.678, 15.732], [4.329, 5.481, 13.069], [9.485, 7.017, 10.888], [7.022, 5.87, 17.03], [9.364, 4.884, 13.965], [9.444, 5.152, 20.553], [7.959, 0.107, 16.123], [0.778, 9.198, 14.791], [8.331, 10.092, 14.365], [0.341, 2.177, 18.762], [6.762, 1.167, 13.218], [7.901, 1.992, 16.001], [3.781, 4.032, 15.279], [1.864, 4.945, 16.571], [5.576, 7.204, 13.92], [7.95, 6.783, 18.35], [1.271, 1.222, 13.949], [5.943, 7.056, 16.294], [1.649, 7.737, 14.268], [9.187, 2.576, 20.731], [5.372, 2.388, 16.138], [4.528, 1.693, 18.021], [4.085, 8.751, 18.403], [8.226, 3.905, 18.28], [2.256, 7.316, 16.088], [0.912, 9.922, 18.55]]}, "notes_on_the_results": {"known_limit": "Where our DFT code holds a lanthanide's 4f shell in the core, it uses pslibrary's PAW files with an added f projector. That projector was set by agreement with VASP, so a repeat in VASP isn't wholly independent. "}, "run_times": ["melt and quench of 2 cells with the learned potential PET-MAD, 64 runs (170 atoms): 2,576 to 5,684 s each on 4 vCPUs (AMD EPYC, Intel Xeon).", "r²SCAN relaxation in our DFT code, 128 runs (170 atoms): 158 to 1,750 s each on 16 vCPUs (AMD EPYC, Intel Xeon).", "HSE06 single point in our DFT code, 4 runs (170 atoms): 580 to 999 s each on 16 vCPUs (AMD EPYC, Intel Xeon)."]}